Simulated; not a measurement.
{"material": "amorphous Hf₇₉Si₂₁ oxynitride with 14% N", "family": "amorphous high-κ oxides", "design": {"base": "Hf", "second": "Si", "second_percent": 21, "third": null, "third_percent": 0, "fourth": null, "fourth_percent": 0, "nitrogen": 14}, "nominal_atomic_percent": {"Hf": 27.53, "N": 9.12, "O": 56.03, "Si": 7.32}, "method": "One cell of this glass, which learned potentials quenched from the melt and DFT then relaxed. One cell's values scatter about the glass's. Springs kept the hot anions from pairing. So fast a quench leaves more disorder than a real glass has, and the composition may really crystallise or unmix. VASP then calculated the cells in r²SCAN+rVV10 at one k-point, without spin. A cell counts as relaxed if no force is over 0.15 eV/Å. A learned potential proposes how the ions follow a strain or a field, and directions in which it slides are pinned. That can leave one cell's modulus a fifth too high. The moduli are Voigt's averages, an upper bound. Neighbours are counted within 1.32 times the cation's usual distance to its three nearest anions, and their means are over the cations. The mean bond length averages each kind of bond's median. The formation energy is from the elements' crystals and molecules, whose runs had their own cutoff and k-meshes, with no correction. The electrons' responses are plain r²SCAN's. The spectrum is of independent electrons on a finer mesh, with the empty bands raised by HSE06's shift. Tauc's line is fitted where α is 30,000 to 200,000 per cm, and no gap is given where it ends well below the cells' lowest transitions. The index is at 633 nm, from ε∞ in a finite field, with that spectrum's dispersion.", "check_against_measurements": {"summary": "Against measurements on dense films and bulk glasses of oxides and oxynitrides, this method's mean error, and its root-mean-square error in a change, were: density 1% low and 5% (45 cases); Young's modulus 18% low and 21% (29 cases); index 1% high and 3% (34 cases); dielectric constant κ 3% low and 37% (76 cases); Tauc gap 13% low and 23% (31 cases, and 1 with no value). Over amorphous materials of all sorts, they were 1% high and 2% for 50 bond lengths, and 1% high and 13% for 53 coordination numbers. No formation energy or thermal conductivity was compared.", "properties": {"density": {"bar": "met", "least_change_taken_as_resolved": "12%"}, "Young's modulus": {"bar": "missed, with an error in a change of 21% (23% among films), against a bar of 11% and 64% for predicting no change", "least_change_taken_as_resolved": "26%"}, "refractive index": {"bar": "missed, with an error in a change of 4.1% among films, against a bar of 3.5% and 19% for predicting no change", "least_change_taken_as_resolved": "7%"}, "dielectric constant κ": {"bar": "missed, with an error in a change of 37% (45% among films), against a bar of 15% and 90% for predicting no change", "least_change_taken_as_resolved": "57%"}, "Tauc gap": {"bar": "missed, with an error in a change of 23%, against a bar of 9% and 39% for predicting no change", "least_change_taken_as_resolved": "26%"}, "mean bond length": {"bar": "missed, with an error in a change of 2.7% among films, against a bar of 2% and 22% for predicting no change", "least_change_taken_as_resolved": "4%"}, "mean coordination number": {"bar": "missed, with an error in a change of 13% (15% among films), against a bar of 10% and 69% for predicting no change", "least_change_taken_as_resolved": "17%"}}}, "atoms_in_the_cell": {"Hf": 26, "N": 8, "O": 54, "Si": 7}, "density_g_per_cm3": 8.049, "youngs_modulus_gpa": 144.418, "mean_coordination": 5.606, "mean_bond_length_angstrom": 2.033, "formation_energy_ev_per_atom": -3.301, "bulk_modulus_gpa": 136.089, "shear_modulus_gpa": 54.574, "failures": [], "structure_from_the_learned_potential": {"cubic_cell_side_angstrom": 10.64, "positions_angstrom": {"Hf": [[0.4, 8.241, 9.358], [0.298, 4.183, 9.374], [5.144, 1.665, 2.571], [4.346, 4.464, 7.066], [3.186, 4.018, 1.193], [5.773, 6.966, 1.02], [3.806, 9.346, 3.201], [3.24, 6.46, 9.522], [7.166, 5.061, 9.011], [4.903, 1.778, 9.466], [9.167, 7.525, 4.116], [6.125, 9.003, 9.026], [2.885, 9.288, 6.788], [1.329, 7.257, 2.029], [10.567, 2.425, 1.672], [8.197, 1.888, 9.067], [5.603, 4.576, 3.986], [9.194, 10.319, 6.657], [0.515, 10.221, 3.856], [8.24, 1.909, 4.535], [2.216, 0.323, 0.768], [8.463, 5.287, 1.958], [0.917, 6.055, 6.816], [8.327, 7.526, 7.098], [0.39, 2.957, 5.603], [5.944, 9.66, 5.715]], "N": [[1.89, 0.412, 7.515], [0.052, 3.252, 3.497], [9.9, 8.684, 7.748], [4.23, 5.558, 5.168], [3.933, 2.565, 7.801], [8.88, 3.262, 5.827], [9.747, 1.043, 8.005], [10.194, 6.029, 2.938]], "O": [[8.724, 1.7, 2.571], [0.838, 2.212, 9.542], [3.506, 0.578, 2.352], [7.115, 7.22, 8.654], [5.144, 5.341, 8.644], [6.514, 0.492, 9.144], [2.232, 9.838, 4.693], [4.379, 8.368, 5.055], [4.612, 2.67, 0.615], [2.305, 2.322, 5.645], [7.073, 8.598, 0.227], [10.199, 1.04, 5.074], [7.98, 5.467, 7.144], [4.757, 7.808, 9.994], [4.163, 5.757, 0.683], [6.505, 0.932, 1.305], [2.278, 9.159, 1.742], [6.518, 2.665, 3.771], [9.844, 4.159, 0.833], [2.171, 4.634, 10.133], [4.837, 8.95, 7.459], [9.759, 9.269, 5.0], [6.335, 5.344, 2.297], [8.917, 1.337, 0.192], [9.827, 6.672, 5.811], [1.696, 7.162, 0.084], [2.197, 7.42, 5.891], [0.487, 0.504, 2.08], [2.839, 7.317, 3.405], [7.408, 8.062, 5.278], [3.679, 0.321, 10.068], [0.008, 8.479, 2.956], [4.204, 3.482, 2.998], [2.773, 5.578, 7.683], [7.762, 5.277, 4.35], [9.768, 8.054, 0.317], [5.139, 8.214, 2.3], [8.543, 9.895, 1.877], [1.116, 4.94, 5.033], [1.851, 5.131, 2.389], [0.571, 4.048, 7.359], [8.91, 3.787, 9.064], [6.521, 3.104, 9.09], [5.426, 10.557, 3.891], [0.808, 10.281, 9.865], [7.492, 0.471, 5.633], [6.218, 4.066, 6.016], [0.105, 6.187, 8.71], [7.557, 5.741, 0.192], [1.897, 2.423, 1.229], [2.256, 8.129, 8.408], [7.386, 9.432, 7.37], [4.153, 0.33, 6.259], [8.05, 7.367, 2.242]], "Si": [[7.818, 4.523, 5.83], [3.437, 6.972, 4.889], [3.078, 1.478, 6.806], [0.68, 0.824, 8.676], [8.441, 8.489, 1.08], [0.634, 4.829, 3.456], [8.066, 0.729, 1.448]]}}, "structure_relaxed_by_dft": {"cubic_cell_side_angstrom": 10.625, "positions_angstrom": {"Hf": [[0.417, 8.238, 9.345], [0.3, 4.196, 9.368], [5.127, 1.667, 2.568], [4.337, 4.454, 7.064], [3.182, 4.021, 1.2], [5.772, 6.96, 1.021], [3.786, 9.337, 3.195], [3.251, 6.441, 9.499], [7.166, 5.062, 9.007], [4.916, 1.769, 9.47], [9.139, 7.527, 4.111], [6.117, 8.989, 9.014], [2.886, 9.26, 6.773], [1.316, 7.246, 2.012], [10.553, 2.421, 1.653], [8.185, 1.904, 9.033], [5.594, 4.558, 3.985], [9.181, 10.302, 6.643], [0.506, 10.202, 3.83], [8.229, 1.897, 4.525], [2.21, 0.326, 0.757], [8.446, 5.265, 1.979], [0.908, 6.038, 6.799], [8.318, 7.517, 7.086], [0.394, 2.945, 5.603], [5.928, 9.653, 5.704]], "N": [[1.889, 0.409, 7.501], [0.039, 3.238, 3.488], [9.899, 8.679, 7.731], [4.215, 5.54, 5.166], [3.94, 2.552, 7.806], [8.86, 3.228, 5.854], [9.743, 1.058, 7.98], [10.171, 6.023, 2.931]], "O": [[8.702, 1.72, 2.555], [0.836, 2.214, 9.543], [3.495, 0.573, 2.335], [7.106, 7.2, 8.647], [5.129, 5.34, 8.642], [6.518, 0.494, 9.118], [2.22, 9.824, 4.682], [4.366, 8.356, 5.047], [4.612, 2.674, 0.628], [2.315, 2.333, 5.642], [7.084, 8.59, 0.213], [10.182, 1.04, 5.053], [7.977, 5.459, 7.136], [4.757, 7.796, 9.981], [4.16, 5.752, 0.697], [6.491, 0.938, 1.292], [2.256, 9.146, 1.736], [6.504, 2.651, 3.776], [9.838, 4.163, 0.826], [2.179, 4.622, 10.113], [4.833, 8.929, 7.447], [9.739, 9.261, 4.989], [6.316, 5.349, 2.31], [8.904, 1.336, 0.171], [9.812, 6.668, 5.797], [1.695, 7.136, 0.074], [2.195, 7.404, 5.888], [0.473, 0.501, 2.056], [2.82, 7.313, 3.396], [7.388, 8.04, 5.263], [3.693, 0.306, 10.054], [10.625, 8.463, 2.952], [4.187, 3.473, 3.007], [2.764, 5.563, 7.67], [7.769, 5.242, 4.339], [9.777, 8.045, 0.328], [5.131, 8.208, 2.301], [8.531, 9.889, 1.882], [1.097, 4.929, 5.026], [1.843, 5.126, 2.384], [0.565, 4.039, 7.353], [8.892, 3.796, 9.059], [6.504, 3.109, 9.087], [5.408, 10.554, 3.886], [0.81, 10.267, 9.846], [7.474, 0.461, 5.621], [6.203, 4.065, 6.021], [0.095, 6.184, 8.69], [7.541, 5.728, 0.211], [1.901, 2.415, 1.228], [2.263, 8.111, 8.394], [7.382, 9.408, 7.359], [4.156, 0.322, 6.251], [8.035, 7.355, 2.234]], "Si": [[7.811, 4.501, 5.833], [3.427, 6.958, 4.875], [3.084, 1.474, 6.803], [0.683, 0.834, 8.656], [8.441, 8.478, 1.083], [0.619, 4.816, 3.447], [8.056, 0.738, 1.432]]}}, "run_times": ["melt and quench on the learned potential PET-MAD-S 1.6 (with VASP's single points, to correct its pressure), 6 runs (95 to 106 atoms): 6,782 to 10,440 s each on 4 vCPUs (AMD EPYC).", "r²SCAN+rVV10 relaxation in VASP, 6 runs (95 to 106 atoms): 364 to 856 s each on 16 vCPUs (AMD EPYC, Intel Xeon).", "r²SCAN response to a field in VASP, 4 runs (95 to 106 atoms): 790 to 1,840 s each on 16 vCPUs (AMD EPYC, Intel Xeon).", "r²SCAN+rVV10 force constants in VASP, 4 runs (95 to 106 atoms): 493 to 1,066 s each on 16 vCPUs (AMD EPYC, Intel Xeon).", "r²SCAN+rVV10 elastic constants in VASP, with no result: 1,617 s on 16 vCPUs (AMD EPYC).", "HSE06 levels in VASP, 4 runs (95 to 106 atoms): 214 to 292 s each on 16 vCPUs (AMD EPYC, Intel Xeon).", "r²SCAN optical spectrum in VASP, 4 runs (95 to 106 atoms): 428 to 886 s each on 16 vCPUs (AMD EPYC, Intel Xeon).", "r²SCAN+rVV10 elastic constants in VASP, 5 runs (95 to 103 atoms): 1,008 to 1,454 s each on 16 vCPUs (AMD EPYC, Intel Xeon)."]}